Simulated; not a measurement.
{"formula": "Ca2Pd3PtSb4", "space_group": "P-4m2", "property": "band gap", "method": {"name": "HSE06, without phonons or spin–orbit coupling, but for the values that name the coupling", "program": "dft", "known_error": "In our tests HSE06 closed several narrow gaps, of up to 0.3 eV, and an optical one of 0.75 eV. A zero can also be false where the real crystal has a lower symmetry."}, "structure": {"cell": {"a": 4.574, "c": 10.819}, "sites": [["Ca", "2g", 0, 0.5, 0.2326], ["Pd", "1a", 0, 0, 0], ["Pd", "2g", 0, 0.5, 0.6325], ["Pt", "1b", 0.5, 0.5, 0], ["Sb", "1c", 0.5, 0.5, 0.5], ["Sb", "1d", 0, 0, 0.5], ["Sb", "2g", 0, 0.5, 0.8711]], "relaxed_in": "r²SCAN", "starting_structure": "a calculated one from the Alexandria database"}, "values": {"band_gap_eV": 0.0, "band_gap_with_spin_orbit_eV": 0.0}, "ground_state": {"method": "r²SCAN", "program": "dft", "energy_above_hull_meV_per_atom": 68, "band_gap_eV": 0.0, "band_gap_with_spin_orbit_eV": 0.0, "magnetic_order": "none"}, "notes_on_the_results": {"notes": ["When HSE06 is made self-consistent with spin–orbit coupling, there is still no gap."]}, "run_times": {"this_property": ["HSE06 single point with band energies (10 atoms, 72 k-points, bands at 5 k-points): 34 s on 16 vCPUs (AMD EPYC).", "r²SCAN+SOC single point with band energies (10 atoms, 147 k-points, with a search for the band edges over many further k-points): 60 s on 16 vCPUs (AMD EPYC).", "HSE06+SOC single point with band energies (10 atoms, 72 k-points, bands at 2 k-points): 3.1 min on 32 vCPUs (AMD EPYC).", "Together these used 2.1 vCPU-hours."]}}